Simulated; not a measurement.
{"formula": "Ag2HgSnTe2S2", "space_group": "C2", "property": "electronic permittivity and Born charges", "method": {"name": "HSE06 perturbation theory, with the ions held, on the structure from r²SCAN+rVV10", "program": "dft", "known_error": "In our tests of HSE06 on 19 crystals without moments, the electronic permittivity was typically 2% from the measured one, and at worst 35% too low."}, "notes": ["The structure's stability wasn't tested in HSE06.", "The remaining notes are on the crystal's structure and ground state.", "The ground state's two gaps alone don't show whether spin–orbit coupling has inverted the bands.", "r²SCAN+rVV10 puts Cu's and Ag's filled d levels too high, so such a compound's gap is typically 0.6 to 1.1 eV too narrow, and can close."], "caution": "Some of these results are doubtful; see the notes after them.", "values": {"electronic_permittivity": null, "refractive_index": null, "principal_refractive_indices": null, "birefringence": null, "reflectance_below_the_gap": null, "electronic_polarisability_Å3_per_formula_unit": null, "electronic_permittivity_tensor": null, "born_charges_e": null}, "structure": {"cell": {"a": 13.695, "b": 6.025, "c": 6.037, "beta": 115.1}, "sites": [["Ag", "4c", 0.247, 0, 0.3164], ["Hg", "2a", 0, 0.5451, 0], ["Sn", "2b", 0, 0.0584, 0.5], ["Te", "4c", 0.1405, 0.7852, 0.8666], ["S", "4c", 0.1143, 0.2687, 0.3588]], "relaxed_in": "r²SCAN+rVV10", "starting_structure": "a calculated one from the Open Quantum Materials Database"}, "ground_state": {"method": "r²SCAN+rVV10", "program": "dft", "energy_above_hull_meV_per_atom": 59, "magnetic_order": "none"}, "notes_on_the_results": {"notes": ["The numbers that follow are only as calculated, and are too unsure to count as results. The response to a field didn't converge with the k-points of our usual mesh, and no finer one was run.", "Electronic permittivity ε∞, with the ions held: 8.17 along b, and from 7.82 to 8.32 in the plane of a and c, with a mean of 8.10. Well below the gap and above the vibrations, the mean gives a refractive index of 2.847, and the birefringence is 0.089.", "Born charges in e, as means over directions: Ag +1.20, Hg +2.78 (principal values +2.24, +2.96 and +3.13), Sn +3.02 (principal values +2.76, +3.06 and +3.26), Te −1.58 (principal values −2.28, −1.55 and −0.90), S −2.52 (principal values −3.61, −2.30 and −1.64).", "Where the gap without exact exchange is narrow or closed, as it is here, HSE06's electronic permittivity can be far off.", "Spin–orbit coupling may invert the bands, and these values, which leave it out, could then be far off."]}, "run_times": {"this_property": ["HSE06 single point (8 atoms, 36 k-points): 24 s on 16 vCPUs (AMD EPYC).", "HSE06 DFPT permittivity and Born charges with their ground state (8 atoms, 36 k-points): 22 min on 16 vCPUs (AMD EPYC).", "Together these used 5.9 vCPU-hours."]}}